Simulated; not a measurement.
{"formula": "Sc3RhSi3", "space_group": "Pnma", "property": "Bader charges", "method": {"name": "r²SCAN, with Bader's analysis of the density", "program": "our DFT code", "known_error": "In our tests on over 100 crystals, our DFT code's and VASP's mean charges of an element differed by 0.01 e in the median, and by about 0.3 e at most, in perchlorates, where our DFT code's match a calculation with all the electrons."}, "notes": ["Sites are numbered by element in the order of the structure's list, and are given only where an element's atoms differ by 0.05 e or more.", "A Bader charge is not an oxidation state: in a salt it's usually smaller, and in an alloy it also counts how the atoms share the space.", "Our own script averages the atoms' charges, and gives any maximum of the density on a bond between two like atoms of a non-metal or metalloid to those atoms.", "Electrons between the atoms, as in an electride, count as an atom's unless the density has a maximum there."], "caution": "The crystal's structure or ground state is in some doubt; see the notes after the results.", "values": {"mean_charges_e": {"Sc": 1.51, "Rh": -1.49, "Si": -1.02}, "charges_of_unlike_sites_e": {"Si1": -1.44, "Si2": -0.64, "Si3": -0.98}, "mean_basin_volumes_Å3": {"Sc": 11.4, "Rh": 22.6, "Si": 20.9}}, "structure": {"cell": {"a": 11.679, "b": 4.016, "c": 10.194}, "sites": [["Sc", "4c", 0.0206, 0.25, 0.1227], ["Sc", "4c", 0.1017, 0.25, 0.42], ["Sc", "4c", 0.2996, 0.25, 0.1581], ["Rh", "4c", 0.1784, 0.25, 0.8887], ["Si", "4c", 0.0446, 0.25, 0.6946], ["Si", "4c", 0.3228, 0.25, 0.5138], ["Si", "4c", 0.3419, 0.25, 0.7494]], "relaxed_in": "r²SCAN", "starting_structure": "a calculated one from the Materials Project"}, "ground_state": {"method": "r²SCAN", "program": "our DFT code", "energy_above_hull_meV_per_atom": 0, "magnetic_order": "ferromagnetic", "kind_of_order_is_decided_in_this_method": false}, "notes_on_the_results": {"notes": ["The remaining notes are on the crystal's structure and ground state.", "Learned potentials relaxed some other structures of this formula and put them higher, and DFT didn't calculate them, so one may still be lower.", "The magnetic order is undecided, since the lowest states are too close to rank with confidence. DFT often gives a metal weak moments that the real one lacks, so this one's may not be real."]}, "run_times": {"this_property": ["Our DFT code, r²SCAN single point with Bader charges (28 atoms, 216 k-points, spin-polarised): 75 s on 16 vCPUs (AMD EPYC)."]}}